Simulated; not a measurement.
{"formula": "TiCoRuSi", "space_group": "F-43m", "property": "Bader charges", "method": {"name": "r²SCAN, with Bader's analysis of the density", "program": "our DFT code", "known_error": "In our tests on over 100 crystals, our DFT code's and VASP's mean charges of an element differed by 0.01 e in the median, and by about 0.3 e at most, in perchlorates, where our DFT code's match a calculation with all the electrons."}, "notes": ["A Bader charge is not an oxidation state: in a salt it's usually smaller, and in an alloy it also counts how the atoms share the space.", "Our own script averages the atoms' charges, and gives any maximum of the density on a bond between two like atoms of a non-metal or metalloid to those atoms.", "Electrons between the atoms, as in an electride, count as an atom's unless the density has a maximum there.", "The remaining notes are on the crystal's structure and ground state.", "r²SCAN puts the magnetic metals Cr, Fe and Co too low in energy beside many of their compounds, so one that has been made can seem unstable, most of all where that element is among its competing phases.", "r²SCAN can give a metal moments that are too large, or that the real one lacks, and can choose the wrong order."], "structure": {"cell": {"a": 5.862}, "sites": [["Ti", "4a", 0, 0, 0], ["Co", "4c", 0.25, 0.25, 0.25], ["Ru", "4d", 0.75, 0.75, 0.75], ["Si", "4b", 0.5, 0.5, 0.5]], "relaxed_in": "r²SCAN", "starting_structure": "a calculated one from the Open Quantum Materials Database"}, "values": {"mean_charges_e": {"Ti": 1.42, "Co": -0.29, "Ru": -1.18, "Si": 0.06}, "mean_basin_volumes_Å3": {"Ti": 8.7, "Co": 11.9, "Ru": 17.2, "Si": 12.6}}, "ground_state": {"method": "r²SCAN", "program": "our DFT code", "energy_above_hull_meV_per_atom": 90, "magnetic_order": "antiferromagnetic"}, "run_times": {"this_property": ["Our DFT code, r²SCAN single point with Bader charges (8 atoms, 864 k-points, spin-polarised): 96 s on 4 vCPUs (AMD EPYC)."]}}